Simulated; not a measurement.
{"material": "amorphous Zr₀.₈Sc₀.₂O₁.₁₆N₀.₅ on GaN", "family": "amorphous insulators on GaN and silicon carbide", "design": {"channel": "GaN", "host": "Zr", "guest": "Sc", "share": 0.2, "nitrogen": 0.3}, "what": "one cell of amorphous Zr₀.₈Sc₀.₂O₁.₁₆N₀.₅", "formula": "Sc8Zr32N20O46", "method": "Quenched from the melt with the learned potential PET-MAD, which also gave the vibrations, and relaxed with its cell in r²SCAN (our DFT code). The gap with vibrations is from one snapshot, so its difference from the gap at rest is noisy. A gap is at Γ. It passes over one filled level for every 20 anions, and up to as many empty ones that are spread over fewer than ten atoms. The optical permittivity is from r²SCAN in VASP.", "check_against_measurements": {"summary": "Barriers for holes were compared with 18 photoemission values from three groups, mostly of simple oxides on GaN. A change of insulator within one group's values was 0.63 eV off, against 1.03 eV for predicting no change, but among the metal oxides alone it was hardly better than predicting no change. Barriers for electrons failed the same check (1.6 eV off, no better than no change), and oxynitrides, the interface's own dipole and the other properties are unchecked.", "properties": {"barrier for holes": {"bar": "missed, with an error in a change of 0.63 eV, where 0.5 was allowed and predicting no change gives 1.03", "least_change_taken_as_resolved": "0.65 eV"}}, "failed": {"barrier for electrons": "an error in a change of 1.63 eV, against a bar of 0.50 and 1.60 for predicting no change"}}, "known_limit": "Against 12 measured cases on GaN and SiC, ten of this method's conduction edges were within about 0.8 eV, as often high as low. MgO's was about 3 eV too low, and that of an oxide of Al and Ti 1.5 eV too high. So a change in the barrier for electrons between insulators was no better than predicting none.", "caveats": ["By our own rule, a cell is partly crystallised if its cations' strongest Bragg peak is over half a perfect crystal's. Glassy ones have 0.15 to 0.4 of it, and some lie between.", "The hybrid's gaps of these glasses can miss those of real films by about 2 eV either way. Silica's is 9.9 eV against a measured 8.9 (Afanas'ev and Stesmans, 2000), and MgO's barriers on GaN are 2.3 eV for holes and 0.1 for electrons, against a measured 1.2 and 2.8 (Supardan and colleagues, 2019)."], "quench_ps": 13.8, "partly_crystallised": false, "density_g_cm3": 5.093, "optical_permittivity_zz": 5.532, "gap_ev": {"r2scan": 3.027, "hse06": 3.874, "dielectric_dependent_pbe0": 4.068, "dielectric_dependent_pbe0_with_vibrations": 3.796}, "cations": {"Sc": {"anions_around": 6.125, "median_bond_angstrom": 2.148}, "Zr": {"anions_around": 6.188, "median_bond_angstrom": 2.15}}, "largest_force_left_ev_angstrom": 0.022, "structure_from_learned_potential": {"lattice_angstrom": [[11.218, 0.0, 0.0], [0.0, 11.218, 0.0], [0.0, 0.0, 11.218]], "sites_fractional": [["Zr", 0.423, 0.2843, 0.5299], ["Zr", 0.5082, 0.604, 0.0526], ["Sc", 0.653, 0.2949, 0.1366], ["Zr", 0.9225, 0.7807, 0.2753], ["N", 0.2213, 0.9019, 0.6368], ["Zr", 0.5517, 0.7714, 0.7555], ["Zr", 0.4328, 0.0447, 0.7011], ["Zr", 0.6949, 0.2326, 0.4679], ["N", 0.1254, 0.6673, 0.6963], ["O", 0.0996, 0.5865, 0.4713], ["O", 0.6829, 0.0636, 0.3896], ["Zr", 0.4121, 0.8347, 0.1734], ["N", 0.3458, 0.6581, 0.1196], ["Zr", 0.6207, 0.0365, 0.9922], ["N", 0.8175, 0.3133, 0.7734], ["O", 0.0023, 0.8451, 0.41], ["O", 0.1183, 0.2204, 0.2604], ["O", 0.7608, 0.8864, 0.5247], ["N", 0.9677, 0.7712, 0.9458], ["Zr", 0.1208, 0.7604, 0.059], ["O", 0.7168, 0.8414, 0.7879], ["Zr", 0.1161, 0.0351, 0.7384], ["N", 0.3268, 0.3908, 0.6528], ["N", 0.5909, 0.5048, 0.1844], ["O", 0.6148, 0.4366, 0.7106], ["Zr", 0.437, 0.6771, 0.5026], ["Zr", 0.7829, 0.7429, 0.9425], ["Zr", 0.9052, 0.0035, 0.5042], ["O", 0.059, 0.5513, 0.0209], ["Sc", 0.1758, 0.5509, 0.3109], ["Sc", 0.6122, 0.9021, 0.4278], ["N", 0.3956, 0.6591, 0.6934], ["N", 0.5603, 0.1831, 0.6092], ["N", 0.8578, 0.3677, 0.0834], ["N", 0.9356, 0.0785, 0.3327], ["O", 0.4813, 0.905, 0.5697], ["Sc", 0.6754, 0.6625, 0.2526], ["O", 0.1479, 0.9222, 0.8933], ["O", 0.1941, 0.0245, 0.3661], ["Zr", 0.7834, 0.0377, 0.2289], ["Sc", 0.2947, 0.001, 0.9706], ["O", 0.4416, 0.9274, 0.3282], ["N", 0.9694, 0.8771, 0.6424], ["O", 0.0543, 0.1067, 0.5732], ["Sc", 0.1575, 0.4852, 0.6299], ["Zr", 0.7941, 0.4862, 0.6897], ["O", 0.7629, 0.2563, 0.2848], ["Zr", 0.925, 0.5258, 0.1448], ["O", 0.2097, 0.6833, 0.9205], ["N", 0.29, 0.1016, 0.8066], ["Zr", 0.9546, 0.266, 0.6451], ["O", 0.2497, 0.3227, 0.9975], ["O", 0.6336, 0.1087, 0.1566], ["O", 0.4583, 0.304, 0.8291], ["O", 0.0781, 0.3402, 0.5177], ["Zr", 0.1716, 0.2014, 0.4366], ["Zr", 0.265, 0.772, 0.7707], ["O", 0.7571, 0.8577, 0.2795], ["O", 0.4642, 0.2919, 0.1654], ["O", 0.8485, 0.6162, 0.3164], ["N", 0.0062, 0.4368, 0.2803], ["O", 0.5607, 0.7242, 0.3809], ["O", 0.8262, 0.3723, 0.525], ["Zr", 0.4584, 0.4285, 0.2974], ["O", 0.5715, 0.7566, 0.1308], ["Zr", 0.1007, 0.7766, 0.5542], ["Zr", 0.2852, 0.259, 0.1707], ["N", 0.3183, 0.288, 0.3704], ["O", 0.07, 0.6734, 0.2163], ["O", 0.2597, 0.4442, 0.1887], ["O", 0.8249, 0.1472, 0.5801], ["O", 0.3627, 0.5465, 0.4071], ["Zr", 0.2645, 0.2876, 0.8187], ["O", 0.1012, 0.2353, 0.7556], ["Zr", 0.818, 0.7705, 0.6495], ["Sc", 0.0929, 0.0391, 0.215], ["O", 0.2422, 0.8822, 0.1184], ["Zr", 0.0252, 0.6031, 0.8361], ["N", 0.8384, 0.623, 0.8052], ["Zr", 0.4489, 0.4858, 0.756], ["O", 0.2285, 0.1061, 0.0961], ["N", 0.687, 0.2157, 0.9616], ["O", 0.0044, 0.8912, 0.1487], ["Zr", 0.3195, 0.946, 0.4648], ["O", 0.409, 0.5078, 0.9304], ["O", 0.6157, 0.6944, 0.6122], ["Zr", 0.8637, 0.2435, 0.9447], ["O", 0.5923, 0.6661, 0.8954], ["O", 0.1798, 0.467, 0.8298], ["O", 0.9529, 0.0819, 0.8392], ["N", 0.5601, 0.3572, 0.4266], ["Zr", 0.9374, 0.2642, 0.2288], ["O", 0.5669, 0.0694, 0.8189], ["N", 0.933, 0.1237, 0.0925], ["Sc", 0.9355, 0.4992, 0.4436], ["O", 0.2844, 0.7672, 0.4502], ["O", 0.4579, 0.9586, 0.0452], ["Zr", 0.6254, 0.2506, 0.7791], ["O", 0.8514, 0.6158, 0.5612], ["O", 0.9865, 0.4599, 0.6943], ["N", 0.7682, 0.9327, 0.0158], ["Zr", 0.943, 0.968, 0.9765], ["O", 0.7979, 0.6611, 0.105], ["O", 0.3232, 0.1187, 0.55], ["Zr", 0.2454, 0.5095, 0.0093], ["O", 0.4129, 0.8827, 0.8118]]}, "structure_after_r2scan": {"lattice_angstrom": [[10.884, 0.058, 0.252], [0.058, 11.428, -0.288], [0.252, -0.288, 11.271]], "sites_fractional": [["Zr", 0.4227, 0.2714, 0.5281], ["Zr", 0.4917, 0.6048, 0.0782], ["Sc", 0.662, 0.2718, 0.122], ["Zr", 0.9272, 0.7708, 0.2729], ["N", 0.215, 0.8876, 0.627], ["Zr", 0.5409, 0.7587, 0.7914], ["Zr", 0.4337, 0.0407, 0.6867], ["Zr", 0.706, 0.2336, 0.4598], ["N", 0.1215, 0.6635, 0.6943], ["O", 0.1109, 0.5828, 0.4584], ["O", 0.686, 0.0637, 0.3867], ["Zr", 0.4165, 0.8594, 0.1659], ["N", 0.3247, 0.6916, 0.1408], ["Zr", 0.6389, 0.0232, 0.9687], ["N", 0.8065, 0.3238, 0.7722], ["O", 0.0011, 0.8417, 0.411], ["O", 0.1268, 0.2176, 0.2523], ["O", 0.7536, 0.8997, 0.5402], ["N", 0.9733, 0.7641, 0.9475], ["Zr", 0.1413, 0.768, 0.071], ["O", 0.6978, 0.8547, 0.8186], ["Zr", 0.0974, 0.022, 0.7233], ["N", 0.3159, 0.3762, 0.6472], ["N", 0.5903, 0.5154, 0.1973], ["O", 0.599, 0.442, 0.7217], ["Zr", 0.4493, 0.6948, 0.5226], ["Zr", 0.7798, 0.7446, 0.9634], ["Zr", 0.9048, 0.0047, 0.4972], ["O", 0.0372, 0.526, 0.0061], ["Sc", 0.2359, 0.6107, 0.3105], ["Sc", 0.617, 0.908, 0.4267], ["N", 0.3942, 0.6558, 0.7051], ["N", 0.5573, 0.1765, 0.6136], ["N", 0.8514, 0.3469, 0.0755], ["N", 0.94, 0.0806, 0.3301], ["O", 0.4681, 0.8957, 0.5564], ["Sc", 0.6759, 0.6649, 0.2623], ["O", 0.1508, 0.9211, 0.8852], ["O", 0.1963, 0.0212, 0.3511], ["Zr", 0.7895, 0.0277, 0.2199], ["Sc", 0.311, 0.0063, 0.9467], ["O", 0.4476, 0.9288, 0.3269], ["N", 0.9657, 0.8866, 0.6465], ["O", 0.0583, 0.1101, 0.5716], ["Sc", 0.1572, 0.4851, 0.615], ["Zr", 0.7845, 0.4923, 0.6945], ["O", 0.7588, 0.2443, 0.2771], ["Zr", 0.9095, 0.5069, 0.1432], ["O", 0.2071, 0.677, 0.923], ["N", 0.2768, 0.1008, 0.7875], ["Zr", 0.9517, 0.2761, 0.6402], ["O", 0.2226, 0.3275, 0.003], ["O", 0.6408, 0.0951, 0.1403], ["O", 0.4384, 0.3076, 0.8384], ["O", 0.0794, 0.3394, 0.5137], ["Zr", 0.1722, 0.197, 0.4253], ["Zr", 0.2466, 0.7741, 0.7726], ["O", 0.7612, 0.8596, 0.2867], ["O", 0.4777, 0.2963, 0.1615], ["O", 0.8486, 0.6144, 0.3221], ["N", 0.9863, 0.4224, 0.2704], ["O", 0.5824, 0.7285, 0.4069], ["O", 0.8259, 0.3829, 0.5259], ["Zr", 0.4711, 0.4224, 0.3104], ["O", 0.5686, 0.756, 0.1501], ["Zr", 0.0897, 0.7629, 0.5517], ["Zr", 0.2934, 0.2725, 0.1673], ["N", 0.3245, 0.2856, 0.3663], ["O", 0.0792, 0.6674, 0.2077], ["O", 0.2884, 0.4651, 0.1905], ["O", 0.8256, 0.1555, 0.5759], ["O", 0.3862, 0.5595, 0.4153], ["Zr", 0.244, 0.2801, 0.8213], ["O", 0.0614, 0.2419, 0.7836], ["Zr", 0.8068, 0.7819, 0.6604], ["Sc", 0.1106, 0.0401, 0.1959], ["O", 0.2424, 0.9098, 0.1066], ["Zr", 0.0164, 0.6072, 0.8415], ["N", 0.826, 0.6315, 0.8093], ["Zr", 0.4184, 0.4803, 0.7656], ["O", 0.269, 0.1194, 0.0824], ["N", 0.6978, 0.1973, 0.9442], ["O", 0.0074, 0.8881, 0.1551], ["Zr", 0.3059, 0.9384, 0.4564], ["O", 0.4038, 0.5142, 0.9488], ["O", 0.6209, 0.7065, 0.6354], ["Zr", 0.8798, 0.2363, 0.9219], ["O", 0.5874, 0.6687, 0.9295], ["O", 0.2061, 0.4681, 0.8281], ["O", 0.9367, 0.06, 0.8353], ["N", 0.5656, 0.3512, 0.437], ["Zr", 0.9393, 0.2543, 0.2195], ["O", 0.5437, 0.0753, 0.8208], ["N", 0.9549, 0.113, 0.0833], ["Sc", 0.9395, 0.5033, 0.4342], ["O", 0.2757, 0.7595, 0.4283], ["O", 0.4742, 0.9473, 0.023], ["Zr", 0.6132, 0.2522, 0.7825], ["O", 0.8698, 0.6355, 0.569], ["O", 0.9862, 0.4627, 0.6976], ["N", 0.7808, 0.9239, 0.0331], ["Zr", 0.9563, 0.9577, 0.9727], ["O", 0.8102, 0.6668, 0.1179], ["O", 0.3232, 0.1091, 0.534], ["Zr", 0.2266, 0.5051, 0.0136], ["O", 0.4032, 0.8838, 0.806]]}, "run_times": ["r²SCAN and HSE06 on the channel's crystal in our DFT code (4 atoms): 11 s on 16 vCPUs (Intel Xeon).", "melt, quench and vibrations of the glass with PET-MAD, 6 runs (106 atoms): 1,430 to 2,281 s each on 4 vCPUs (AMD EPYC, Intel Xeon).", "r²SCAN relaxation of the glass in our DFT code, 6 runs (106 atoms): 239 to 864 s each on 16 vCPUs (Intel Xeon).", "levels of the glass in our DFT code, once with HSE06 and twice with dielectric-dependent PBE0, 6 runs (106 atoms): 340 to 555 s each on 16 vCPUs (Intel Xeon).", "melt and quench of the insulator on the channel with PET-MAD, 10 runs (282 atoms): 1,358 to 2,262 s each on 16 vCPUs (AMD EPYC).", "r²SCAN relaxation of the stack in our DFT code, 10 runs (372 atoms): 387 to 664 s each on 16 vCPUs (Intel Xeon)."]}